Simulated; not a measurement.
{"formula": "ZnS", "space_group": "P3m1", "property": "orbital make-up of the electronic states", "method": {"name": "r²SCAN, with Löwdin's projections of the states", "program": "our DFT code", "known_error": "In our tests on 61 crystals, our DFT code and VASP agreed within 0.05 eV on a centre and 1 point on a share nine times in ten, but another choice of orbitals often changes a share by 10 to 60% of itself, and typically moves a centre by 0.1 eV, or by 0.3 for an early metal's d and 0.7 for a metal's p."}, "notes": ["Our DFT code projects the states on free atoms' orbitals, made orthogonal by Löwdin's method, and our own script averages over energy, so counts and shares are approximate.", "A shell's centre is the mean energy of the middle 80% of its filled states, over all its element's atoms, and its marks are the means around their 10% and 90% points. Its count includes its share of the bonds, so a formally empty shell has one too.", "In our tests against measurement (in arXiv:1505.05245 and arXiv:2007.11150), r²SCAN put the d states of Zn and Cd 1.6 to 3.2 eV too high.", "Energies are from the valence-band top, and states are counted down to −17 eV. A shell may have gaps between its marks, so its centre is a mean and needn't be a level. Weight in a distant band can pull a mark far out, and the centre too.", "The shares of the highest filled and the lowest empty state are means over any states that are degenerate with them. Those within 0.3 eV can differ, since a flatter band nearby can outweigh that state.", "The remaining notes are on the crystal's structure and ground state.", "The gap in r²SCAN is typically 20 to 30% too narrow, by our tests."], "caution": "Some of these results are doubtful; see the notes after them.", "structure": {"cell": {"a": 3.809, "c": 43.623}, "sites": [["Zn", "1a", 0, 0, 0], ["Zn", "1a", 0, 0, 0.143], ["Zn", "1a", 0, 0, 0.2861], ["Zn", "1a", 0, 0, 0.4291], ["Zn", "1a", 0, 0, 0.6431], ["Zn", "1a", 0, 0, 0.786], ["Zn", "1b", "1/3", "2/3", 0.0714], ["Zn", "1b", "1/3", "2/3", 0.2145], ["Zn", "1b", "1/3", "2/3", 0.3576], ["Zn", "1b", "1/3", "2/3", 0.5718], ["Zn", "1b", "1/3", "2/3", 0.8573], ["Zn", "1c", "2/3", "1/3", 0.5004], ["Zn", "1c", "2/3", "1/3", 0.7145], ["Zn", "1c", "2/3", "1/3", 0.9287], ["S", "1a", 0, 0, 0.0535], ["S", "1a", 0, 0, 0.1966], ["S", "1a", 0, 0, 0.3396], ["S", "1a", 0, 0, 0.4826], ["S", "1a", 0, 0, 0.6966], ["S", "1a", 0, 0, 0.8395], ["S", "1b", "1/3", "2/3", 0.125], ["S", "1b", "1/3", "2/3", 0.2681], ["S", "1b", "1/3", "2/3", 0.4112], ["S", "1b", "1/3", "2/3", 0.6253], ["S", "1b", "1/3", "2/3", 0.9108], ["S", "1c", "2/3", "1/3", 0.5539], ["S", "1c", "2/3", "1/3", 0.7681], ["S", "1c", "2/3", "1/3", 0.9822]], "relaxed_in": "r²SCAN", "starting_structure": "a calculated one from the Materials Project"}, "values": {"filled_shells": {"Zn 3d": {"electrons_per_atom": 10.0, "centre_eV": -6.14, "lower_mark_eV": -6.5, "upper_mark_eV": -5.2}, "S 3p": {"electrons_per_atom": 5.2, "centre_eV": -2.63, "lower_mark_eV": -5.8, "upper_mark_eV": -0.9}}, "shares_within_0.3_eV_of_the_valence_band_top_percent": {"S 3p": 88, "Zn 3d": 10, "the rest": 2}, "shares_within_0.3_eV_of_the_conduction_band_bottom_percent": {"S 3p": 5, "the rest": 95}, "shares_of_the_highest_filled_state_percent": {"S 3p": 89, "Zn 3d": 10, "the rest": 1}, "shares_of_the_lowest_empty_state_percent": {"the rest": 100}}, "ground_state": {"method": "r²SCAN", "program": "our DFT code", "energy_above_hull_meV_per_atom": 0, "magnetic_order": "none"}, "notes_on_the_results": {"notes": ["The rest of the states lies in shells that aren't named, such as most elements' outer s, or in no orbital, as between the atoms. At the conduction-band bottom it is so large that the named shells are a poor description. Most metals' empty p shells aren't projected on, so their neighbours' counts and shares take in part of that weight."]}, "run_times": {"this_property": ["Our DFT code, r²SCAN single point with density of states (28 atoms, 192 k-points, 867-point k-mesh for the density of states): 2.0 min on 16 vCPUs (AMD EPYC)."]}}